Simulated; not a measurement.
{"formula": "Lu(BH4)3", "space_group": "Fm-3c", "property": "relaxed structure and formation energy", "method": {"name": "r²SCAN", "program": "dft", "known_error": "On compounds other than oxides and halides in our tests, it missed measured formation enthalpies by 0.06 eV per atom and volumes by 1.6% on average. Its competing phases and elements may have used any of our builds. Put on one zero, their energies agreed within 0.13 meV per atom in nine of ten, but about one magnetic run in fifty ended in another state."}, "notes": ["A learned potential took the relaxation's first steps, and DFT finished it. No distortion of lower symmetry was looked for, except any that an order of spins or orbitals brings, so the crystal may be unstable against one.", "The hull is built from a list of measured and predicted phases of these elements, in the same method. Most of those were relaxed by a learned potential and then loosely by DFT, which in a few left the potential's cell as it was.", "The formation energy leaves out zero-point energy, which matters with so much hydrogen.", "Through its 12 H, Lu shares edges with 6 B. Through its 4 H, B shares edges with 2 Lu.", "The formation energy is relative to hcp Lu (ferromagnetic in r²SCAN, unlike the real metal; the moments lower that metal by about 25 meV per Lu atom), α-rhombohedral B and H₂ molecules.", "Our list of phases has no other structure of this formula, so none was compared.", "The relaxed crystal is itself among the listed phases, one from the Materials Project.", "The gap in r²SCAN is typically 20 to 30% too narrow, by our tests."], "values": {"formation_energy_eV_per_atom": -0.317, "energy_above_hull_meV_per_atom": 0, "cohesive_energy_eV_per_atom": 3.5, "band_gap_eV": 5.14, "gap_is_direct": true, "least_direct_gap_eV": 5.14, "density_g_per_cm3": 2.34, "volume_Å3_per_atom": 9.73, "magnetic_order": "none", "dimensions_of_bonding": 3, "is_polar": false, "nearest_neighbours_Å": {"B–H": 1.22, "Lu–H": 2.26}, "neighbours": {"Lu": "12 H at 2.26 Å [LuH₁₂ icosahedron]", "B": "4 H at 1.22 Å", "H": "1 B at 1.22 Å and 1 Lu at 2.26 Å"}, "lowest_mixture_of_other_formulas": [{"formula": "H2", "share_of_atoms": 0.422}, {"formula": "LuB12H12", "space_group": "C2/c", "share_of_atoms": 0.391, "formation_energy_eV_per_atom": -0.267, "structure_is_by_analogy": true}, {"formula": "LuH3", "space_group": "P-3c1", "share_of_atoms": 0.188, "formation_energy_eV_per_atom": -0.685, "structure_is_from": "the Materials Project"}], "energy_above_that_mixture_meV_per_atom": -84}, "structure": {"cell": {"a": 10.759}, "sites": [["Lu", "8b", 0, 0, 0], ["B", "24c", 0.25, 0, 0], ["H", "96i", 0, 0.0946, 0.1874]], "relaxed_in": "r²SCAN", "before_relaxation": {"source": "a calculated one from the Materials Project", "space_group": "Fm-3c", "cell": {"a": 10.766}, "sites": [["Lu", "8b", 0, 0, 0], ["B", "24c", 0.25, 0, 0], ["H", "96i", 0, 0.0953, 0.1871]]}}, "notes_on_the_results": {"notes": ["No moments survive from a start with parallel spins.", "The band gap is direct, at Γ."]}, "run_times": {"relaxation_and_ground_state": ["The learned potential PET-MAD, first guess at the structure, which DFT may not use (32 atoms): 13 s on 4 vCPUs (Intel Xeon).", "r²SCAN single point, 2 runs (32 atoms): 7 s (5×5×5 k-mesh) and 8 s (3×3×3 k-mesh, spin-polarised) on 4 vCPUs (AMD EPYC).", "r²SCAN relaxation (32 atoms, 3×3×3 k-mesh, 3 steps): 7 s on 4 vCPUs (AMD EPYC).", "r²SCAN single point with band energies, 2 runs (32 atoms, 3×3×3 k-mesh): 8 s (bands at 2 k-points) and 10 s (bands at 20 k-points) on 4 vCPUs (AMD EPYC).", "Together these used 3.5 vCPU-minutes."]}}